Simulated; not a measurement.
{"formula": "P", "space_group": "P-1", "property": "Seebeck coefficient against doping and temperature", "of": {"carriers": "electrons"}, "method": {"name": "Boltzmann equation at a constant relaxation time, on r²SCAN's bands with spin–orbit coupling and without rVV10", "program": "The DFT code and BoltzTraP2 26.3.1", "known_error": "In our only tests with gaps over 1 eV in r²SCAN, on three oxides and TiCoSb, whose gaps reach 2.2 eV, it fell short of all 14 measured coefficients, typically by a third. Our checks add no k-points between the lines that a note describes, so a value can occasionally be off by several times what they show, above all where many bands cross near an edge, as in a supercell."}, "notes": ["Each mass is that of one parabolic band with as many electrons and the same conductivity or Seebeck coefficient.", "The values without an axis are for grains of all orientations side by side. In so low a symmetry the axes are the conductivity's principal ones, which are found anew at each doping and temperature.", "While one sign of carrier conducts, the coefficient depends on how the relaxation time changes with energy, and not on its length. The second set of values has scattering in proportion to the density of states, which in doped crystals missed measurements by more, nearly always falling short, and sometimes had the wrong sign.", "The highest power factor is sought among the dopings of 10¹⁷ to 10²¹ per cm³ that give the coefficient the carriers' own sign, and leave the Fermi level within 0.5 eV of the gap.", "Doping only moves the Fermi level in the static crystal's bands, which is crude at 10²¹ per cm³. Phonon drag and polarons are left out, and whether the crystal can be so doped or so heated isn't calculated.", "The remaining notes are on the crystal's structure and ground state.", "The gap in r²SCAN+rVV10 is typically 20 to 30% too narrow, by our tests."], "values": {"net_doping_per_cm3": [1e+18, 1e+19, 1e+20, 1e+21], "seebeck_coefficient_microvolt_per_K": {"300 K": [-623, -426, -236, -74], "600 K": [-707, -508, -312, -124], "900 K": [-747, -549, -351, -158]}, "seebeck_coefficient_with_scattering_by_density_of_states_microvolt_per_K": {"300 K": [-540, -343, -160, -41], "600 K": [-649, -451, -257, -89], "900 K": [-704, -506, -310, -125]}, "seebeck_coefficient_by_axis_microvolt_per_K": {"best conducting": {"300 K": [-624, -427, -237, -74], "600 K": [-707, -508, -311, -123], "900 K": [-746, -548, -350, -156]}, "second": {"300 K": [-615, -418, -227, -67], "600 K": [-698, -499, -303, -117], "900 K": [-741, -543, -345, -153]}, "third": {"300 K": [-640, -443, -257, -90], "600 K": [-729, -531, -334, -145], "900 K": [-770, -572, -374, -180]}}, "conductivity_over_relaxation_time_1e18_per_ohm_m_s": {"300 K": [0.024, 0.24, 2.3, 16], "600 K": [0.016, 0.16, 1.6, 13], "900 K": [0.013, 0.13, 1.2, 11]}, "conductivity_over_relaxation_time_by_axis_1e18_per_ohm_m_s": {"best conducting": {"300 K": [0.05, 0.49, 4.7, 34], "600 K": [0.034, 0.34, 3.4, 27], "900 K": [0.026, 0.26, 2.6, 22]}, "second": {"300 K": [0.017, 0.16, 1.5, 9.9], "600 K": [0.011, 0.11, 1.0, 7.8], "900 K": [0.0078, 0.078, 0.77, 6.3]}, "third": {"300 K": [0.0053, 0.052, 0.51, 4.4], "600 K": [0.0043, 0.043, 0.42, 3.8], "900 K": [0.0037, 0.037, 0.36, 3.3]}}, "undoped_seebeck_coefficient_microvolt_per_K": {"900 K": 15}, "undoped_seebeck_coefficient_with_scattering_by_density_of_states_microvolt_per_K": {"900 K": 281}, "undoped_seebeck_coefficient_by_axis_microvolt_per_K": {"best conducting": {"900 K": -458}, "second": {"900 K": 412}, "third": {"900 K": 542}}, "undoped_conductivity_over_relaxation_time_1e18_per_ohm_m_s": {"900 K": 0.00012}, "undoped_conductivity_over_relaxation_time_by_axis_1e18_per_ohm_m_s": {"best conducting": {"900 K": 0.00017}, "second": {"900 K": 0.00012}, "third": {"900 K": 6.1e-05}}, "undoped_carriers_of_each_sign_per_cm3": {"900 K": 4500000000000000.0}, "fermi_level_above_the_conduction_band_bottom_eV": {"300 K": [-0.12, -0.06, 0.01, 0.1], "600 K": [-0.31, -0.19, -0.07, 0.08], "900 K": [-0.52, -0.34, -0.16, 0.04]}, "conductivity_mass_in_electron_masses": {"300 K": [1.2, 1.2, 1.3, 1.8], "600 K": [1.7, 1.7, 1.8, 2.2], "900 K": [2.2, 2.2, 2.3, 2.7]}, "seebeck_mass_in_electron_masses": {"300 K": [2.7, 2.7, 2.8, 2.5], "600 K": [2.6, 2.6, 2.6, 2.4], "900 K": [2.4, 2.4, 2.4, 2.2]}, "highest_power_factor_over_relaxation_time_1e10_W_per_m_K2_s": {"300 K": 15, "600 K": 23, "900 K": 27}, "doping_at_that_power_factor_per_cm3": {"300 K": 3e+20, "600 K": 5e+20, "900 K": 7e+20}, "seebeck_coefficient_at_that_power_factor_microvolt_per_K": {"300 K": -164, "600 K": -181, "900 K": -189}, "gap_of_these_bands_eV": 1.84}, "structure": {"cell": {"a": 7.134, "b": 11.684, "c": 12.376, "alpha": 105.01, "beta": 107.13, "gamma": 96.34}, "sites": [["P", "2i", 0.0042, 0.4296, 0.3366], ["P", "2i", 0.0362, 0.9495, 0.4209], ["P", "2i", 0.0379, 0.1029, 0.3457], ["P", "2i", 0.0369, 0.4732, 0.7955], ["P", "2i", 0.0467, 0.9887, 0.8463], ["P", "2i", 0.0822, 0.4172, 0.0656], ["P", "2i", 0.1193, 0.8342, 0.9082], ["P", "2i", 0.181, 0.2699, 0.1344], ["P", "2i", 0.2305, 0.6585, 0.3328], ["P", "2i", 0.2344, 0.8273, 0.6478], ["P", "2i", 0.2422, 0.7243, 0.7733], ["P", "2i", 0.2506, 0.1858, 0.6565], ["P", "2i", 0.2574, 0.7756, 0.2233], ["P", "2i", 0.2898, 0.3689, 0.3291], ["P", "2i", 0.2981, 0.2406, 0.8481], ["P", "2i", 0.3635, 0.0808, 0.9054], ["P", "2i", 0.3842, 0.6705, 0.089], ["P", "2i", 0.4038, 0.499, 0.129], ["P", "2i", 0.4627, 0.5449, 0.3249], ["P", "2i", 0.4889, 0.9737, 0.7723], ["P", "2i", 0.489, 0.0825, 0.65]], "relaxed_in": "r²SCAN+rVV10", "starting_structure": "a calculated one from the Materials Project"}, "ground_state": {"method": "r²SCAN+rVV10", "program": "dft", "energy_above_hull_meV_per_atom": 0, "magnetic_order": "none"}, "notes_on_the_results": {"notes": ["The bands have a gap of 1.84 eV, against a gap of 1.84 eV without spin–orbit coupling.", "Within 0.3 eV of their bottom, the conduction bands have minima at a point near k = (0.1, −0.58, 0.22) (2 valleys), at a point near k = (0.38, 0, −0.61) (2 valleys, 0.03 eV higher), at the zone-boundary point k = (0.5, −0.5, 0) (one valley, 0.06 eV higher), at a point near k = (0.18, 0.28, −0.5) (2 valleys, 0.20 eV higher) and further off at other points. Here k is in the reciprocal axes of the conventional cell. Valleys with a barrier of under 15 meV between them count as one. Where two bands cross, the interpolation can make the crossing look like a valley.", "The sums count the calculated bands' states within 1.2 eV of the band edges, with BoltzTraP2's limit on the Fermi function's argument (fd._FD_XMAX) set to 60. For the second set, our script finds the mean squared velocity at each energy in bins of 0.005 meV, on up to eight randomly shifted k-meshes.", "BoltzTraP2 interpolated the bands from 3,348 k-points that symmetry leaves distinct, and misses further points near the edges by about 1 meV. The crystal's lattice planes lie up to 11.3 Å apart, so each k-point near a band edge was put on a line of 16 across the zone, at right angles to those planes. As a check, the sums were repeated with lines of half as many, and with a Fourier series that is smoother from one line to the next, each time with other random shifts. That changes the given tables of Seebeck coefficients and conductivities by 4% or less, with a coefficient's size taken as at least 86 μV/K and at most 500.", "The undoped values hang on the gap, and the coefficient above all on the assumption that electrons and holes have the same relaxation time. At 900 K they hold only for a perfect crystal, since a real one's defects can outnumber so few carriers. At 300 and 600 K so few carriers cross the gap that they aren't given."]}, "run_times": {"this_property": ["r²SCAN single point, 2 runs (42 atoms): 10 s (12 k-points) and 19 s (48 k-points) on 16 vCPUs (AMD EPYC).", "r²SCAN single point with band energies, 4 runs (42 atoms, 12 k-points): from 16 s (bands at 15 k-points) to 51 s (bands at 74 k-points) on 16 vCPUs (AMD EPYC), summing to 2.4 min.", "r²SCAN+SOC single point with band energies, 22 runs (42 atoms, 12 k-points): from 62 s (bands at 26 k-points) to 16 min (bands at 173 k-points) on 16 vCPUs, summing to 3.7 h.", "BoltzTraP2, band interpolation and Boltzmann transport, 3 runs (42 atoms, 32 bands): from 32 s (1,676 irreducible k-points) to 1.9 min (3,348 irreducible k-points) on 4 vCPUs (AMD EPYC), summing to 3.8 min.", "BoltzTraP2, band interpolation and search for valleys (42 atoms, 32 bands, 410 irreducible k-points): 3 s on 4 vCPUs (Intel Xeon).", "Together these used 59 vCPU-hours."]}}